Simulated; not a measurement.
{"series": "A molecule parts over two of the surface's atoms (the etchant: HF; the surface: fluorinated monoclinic ZrO₂(001), with 7.5 bridging F per nm²; the site: 1; the cation's halogens: F₂; the atoms to which its halves are drawn: Zr and O)", "what_changes": "the proton's relay", "about": "These values are gathered from the members' own records, and the series may have further members that aren't given here. A pair of members is compared in the methods that have both. The methods disagree on it if two put it in opposite orders, each by more than any stated margin, and it's otherwise too close to tell if one is within that margin. Signs are counted likewise. A percentage is null where the mean size is within the margin. Agreement between methods doesn't show that they're right.", "quantities": [{"quantity": "the adsorption energy, in eV", "methods_and_checks": ["Plane-wave PAW DFT on slabs in VASP 6.6.1, with no zero-point terms. A learned potential proposed the structures, r²SCAN+rVV10 converged them, and any other method is a single point on those. This sort of step hasn't been checked against measurements. Where 17 saddles from the same search were set against experiments, mostly for small molecules on silicon and metals, r²SCAN+rVV10's energy from the gas was off by 0.38 eV on average (70% of their mean size), and too low in 16. These checks, and any counts of repeated searches, are from calculations in our DFT code, another code. The quickest 26 of 28 steps that were searched afresh in both codes had the same sort of outcome, though in one a search found only a part of the path. Their r²SCAN+rVV10 barriers and other energies differed by a mean 0.018 eV (under 2%), and by at most 0.05 eV but for two reaction energies (0.13 and 0.28 eV), whose searches probably found different products. The other 2 weren't compared. RPBE has no dispersion term, so can put a state that dispersion binds, as it does a large adsorbed molecule, far too high. The methods' agreement is therefore also counted without it."], "members": [{"member": "HF", "r²SCAN+rVV10": -1.58, "HSE06-D3(BJ)": -1.39, "rev-vdW-DF2": -1.37, "RPBE": -0.71}, {"member": "H₂O", "r²SCAN+rVV10": -1.99, "HSE06-D3(BJ)": -1.86, "rev-vdW-DF2": -1.78, "RPBE": -1.0}], "agreement": {"margin": 0.03, "all methods but RPBE": {"on_each_member's_sign": {"agree": 2, "disagree": 0}, "on_each_pair's_order": {"agree": 1, "disagree": 0}}, "all methods": {"on_each_member's_sign": {"agree": 2, "disagree": 0}, "on_each_pair's_order": {"agree": 1, "disagree": 0}}, "HSE06-D3(BJ) against r²SCAN+rVV10": {"on_each_member's_sign": {"agree": 2, "disagree": 0}, "on_each_pair's_order": {"agree": 1, "disagree": 0}, "mean_difference": 0.16, "mean_absolute_difference_as_percent_of_the_mean_size": 9.0, "mean_absolute_difference_in_changes_between_members_as_percent_of_their_mean_size": 14.6}, "rev-vdW-DF2 against r²SCAN+rVV10": {"on_each_member's_sign": {"agree": 2, "disagree": 0}, "on_each_pair's_order": {"agree": 1, "disagree": 0}, "mean_difference": 0.21, "mean_absolute_difference_as_percent_of_the_mean_size": 11.8, "mean_absolute_difference_in_changes_between_members_as_percent_of_their_mean_size": 0.0}, "RPBE against r²SCAN+rVV10": {"on_each_member's_sign": {"agree": 2, "disagree": 0}, "on_each_pair's_order": {"agree": 1, "disagree": 0}, "mean_difference": 0.93, "mean_absolute_difference_as_percent_of_the_mean_size": 52.1, "mean_absolute_difference_in_changes_between_members_as_percent_of_their_mean_size": 29.3}}}, {"quantity": "the reaction energy, in eV", "methods_and_checks": ["Plane-wave PAW DFT on slabs in VASP 6.6.1, with no zero-point terms. A learned potential proposed the structures, r²SCAN+rVV10 converged them, and any other method is a single point on those. This sort of step hasn't been checked against measurements. Where 17 saddles from the same search were set against experiments, mostly for small molecules on silicon and metals, r²SCAN+rVV10's energy from the gas was off by 0.38 eV on average (70% of their mean size), and too low in 16. These checks, and any counts of repeated searches, are from calculations in our DFT code, another code. The quickest 26 of 28 steps that were searched afresh in both codes had the same sort of outcome, though in one a search found only a part of the path. Their r²SCAN+rVV10 barriers and other energies differed by a mean 0.018 eV (under 2%), and by at most 0.05 eV but for two reaction energies (0.13 and 0.28 eV), whose searches probably found different products. The other 2 weren't compared. RPBE has no dispersion term, so can put a state that dispersion binds, as it does a large adsorbed molecule, far too high. The methods' agreement is therefore also counted without it. A relay comes back unchanged, so it can't change this energy. Any differences here only show which forms of the surface and the product each case's search found."], "members": [{"member": "HF", "r²SCAN+rVV10": -1.53, "HSE06-D3(BJ)": -1.41, "rev-vdW-DF2": -1.33, "RPBE": -0.87}, {"member": "H₂O", "r²SCAN+rVV10": -1.53, "HSE06-D3(BJ)": -1.41, "rev-vdW-DF2": -1.33, "RPBE": -0.87}], "agreement": {"margin": 0.03, "all methods but RPBE": {"on_each_member's_sign": {"agree": 2, "disagree": 0}, "on_each_pair's_order": {"agree": 0, "disagree": 0, "too_close_to_tell": 1}}, "all methods": {"on_each_member's_sign": {"agree": 2, "disagree": 0}, "on_each_pair's_order": {"agree": 0, "disagree": 0, "too_close_to_tell": 1}}, "HSE06-D3(BJ) against r²SCAN+rVV10": {"on_each_member's_sign": {"agree": 2, "disagree": 0}, "on_each_pair's_order": {"agree": 0, "disagree": 0, "too_close_to_tell": 1}, "mean_difference": 0.12, "mean_absolute_difference_as_percent_of_the_mean_size": 7.8, "mean_absolute_difference_in_changes_between_members_as_percent_of_their_mean_size": null}, "rev-vdW-DF2 against r²SCAN+rVV10": {"on_each_member's_sign": {"agree": 2, "disagree": 0}, "on_each_pair's_order": {"agree": 0, "disagree": 0, "too_close_to_tell": 1}, "mean_difference": 0.2, "mean_absolute_difference_as_percent_of_the_mean_size": 13.1, "mean_absolute_difference_in_changes_between_members_as_percent_of_their_mean_size": null}, "RPBE against r²SCAN+rVV10": {"on_each_member's_sign": {"agree": 2, "disagree": 0}, "on_each_pair's_order": {"agree": 0, "disagree": 0, "too_close_to_tell": 1}, "mean_difference": 0.66, "mean_absolute_difference_as_percent_of_the_mean_size": 43.1, "mean_absolute_difference_in_changes_between_members_as_percent_of_their_mean_size": null}}}]}